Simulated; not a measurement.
{"formula": "SnNSe", "space_group": "P2_1/c", "property": "band gap", "method": {"name": "HSE06, without phonons or spin–orbit coupling, but for the values that name the coupling", "program": "dft", "known_error": "In our tests on 150 semiconductors to which it gave 1 to 4 eV, HSE06 missed the measured gap by 0.3 eV on average, and was up to about 1 eV too narrow in ionic ones."}, "notes": ["HSE06's band edges were sought on its k-mesh, at points where the ground state's bands lie at or near their edges, and where its own levels pointed to a narrower gap. So a place that symmetry doesn't fix is usually taken from those bands, and is only rough.", "The change that spin–orbit coupling makes to the gap is from HSE06 made self-consistent with it.", "In our tests on 16 gaps under 4 eV, HSE06 with the coupling was 0.2 eV narrower than measured on average, and it can be 1 eV narrower in an ionic crystal.", "Coordinates of k are in the reciprocal axes of the conventional cell."], "caution": "The crystal's structure or ground state is in some doubt; see the notes after the results.", "structure": {"cell": {"a": 9.524, "b": 4.226, "c": 8.498, "beta": 76.77}, "sites": [["Sn", "4e", 0.1586, 0.2511, 0.3359], ["N", "4e", 0.5112, 0.0767, 0.9466], ["Se", "4e", 0.1302, 0.7504, 0.5918]], "relaxed_in": "r²SCAN+rVV10", "starting_structure": "a calculated one from the Alexandria database"}, "values": {"band_gap_eV": 1.46, "gap_type": "indirect", "valence_top_at": "near k = (0.28, 0, −0.21)", "conduction_bottom_at": "near k = (0.5, 0.4, 0)", "least_direct_gap_eV": 1.49, "least_direct_gap_at": "near k = (0.5, 0.4, 0)", "band_gap_with_spin_orbit_eV": 1.4, "least_direct_gap_with_spin_orbit_eV": 1.43}, "ground_state": {"method": "r²SCAN+rVV10", "program": "dft", "energy_above_hull_meV_per_atom": 73, "band_gap_eV": 1.22, "band_gap_with_spin_orbit_eV": 1.16, "magnetic_order": "none"}, "notes_on_the_results": {"notes": ["The remaining notes are on the crystal's structure and ground state.", "The crystal's relaxation moved far from the starting structure."]}, "run_times": {"this_property": ["HSE06 single point with band energies, 2 runs (12 atoms): 14 s (12 k-points, bands at 2 k-points) and 74 s (48 k-points, bands at 10 k-points) on 16 vCPUs (Intel Xeon).", "HSE06+SOC single point with band energies (12 atoms, 12 k-points, bands at 2 k-points): 89 s on 16 vCPUs (Intel Xeon).", "Together these used 47 vCPU-minutes."]}}